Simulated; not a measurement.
{"property": "core-level binding energies and their shifts (XPS)", "surface": "bare β-Si₃N₄(0001)", "species": "NF3 (nitrogen trifluoride), after a reaction on the surface. It is split into N (bonded to the surface's N) and 3 × F (bonded to the surface's Si). Within the adsorbate 3 F–N bonds opened. Within the slab 1 Si–N bond opened and 2 Si–N bonds formed.", "structure_from": "r²SCAN+rVV10 in our DFT code relaxed it, after a search with a learned potential. That search was for the whole adsorbate and met this product on the way, so other products may lie lower, and the barrier to it wasn't calculated. In that functional it lies at -13.16 eV from the clean slab and the free adsorbate.", "series": ["Core levels of the products of the adsorption of fluorinating gases on bare β-Si₃N₄(0001), changing the gas", "Core levels of the products of the adsorption of the compounds MF3 on bare β-Si₃N₄(0001), changing the central atom M", "Core levels of the products of the adsorption of NF3 on β-Si₃N₄(0001), changing how the surface is ended"], "slab": "The slab was cut from the bulk crystal, with five atomic planes. Its lowest layers are held at the bulk's places, and their cut bonds are capped with H. Its top was annealed with the learned potential PET-MAD-S 1.6, and r²SCAN+rVV10 then chose among several forms. Here its cell has 45 Si, 61 N, 18 H and 3 F in all, on 1.50 nm², which makes 0.67 of the added species per nm². This is the cleaved face, whose threefold Si and twofold N atoms have states in the gap. The crystal's own narrow channels run straight through the slab, to its held back. The clean face is metastable, as a rearranged form of a slab of 123 atoms lies about 1.5 eV lower in r²SCAN+rVV10.", "definition": "A binding energy is the energy that takes one electron out of that atom's core shell, with the other electrons relaxed and the nuclei held, as in the main line of an X-ray photoelectron spectrum (XPS). It counts from the clean face's vacuum level, with the substrate's own lines held where they are on the clean face, as spectra are aligned in practice. A measured spectrum counts from the sample's Fermi level, and so lies several eV lower, so it's the distances between the lines here, the substrate's included, that compare with one. A shift is this line less the other, so that a positive one is a higher binding energy. Its initial-state part is the change in the depth of the shell's Kohn–Sham level without a hole, and its final-state part is the rest, which is negative where the hole is better screened. Satellites, multiplets and vibrations are left out.", "method": "Plane-wave PAW DFT in VASP 6.6.1, in r²SCAN, HSE06 and PBEsol, all on that one structure, with a cutoff of 450 eV, real-space projectors, Gaussian smearing of 0.05 eV, the Γ point, and the Coulomb kernel cut off across the vacuum. The PAW files are Si_GW, N_GW, H and F. Each energy is the difference of two self-consistent total energies, with and without the hole (ΔSCF). The hole is spherical and has no spin, and the rest of the core is frozen. The runs have no spin. The electron leaves the slab. Our own classical correction turns the thin slab, with a hole in every cell, into a thick solid with one hole. It treats the hole as a charge in a layered dielectric (after Komsa and Pasquarello, Phys. Rev. Lett. 110, 095505, 2013), whose permittivity is the slab's own answer to a field in r²SCAN. With a hole the bands' fillings are held, with few or no empty bands, so VASP's warnings of too few bands and of their order are expected. The energy is minimised until a step gains under 3 meV, or for at most 16 steps (twice, if those still gain over 30), in PBEsol from the ground state's orbitals, and then in each other functional from the last one's. That aims at the state which grows out of the ground state, though where the hole pulls an empty level down, electrons can drift into it. Charges are Bader's, from critic2, and count the hole's own. They're only a rough guide to a shift, since a hole makes its atom's basin swell, and the border between two atoms of one element moves easily. So a species' gain of Bader electrons overstates what the hole draws from the slab, most of all where its atom is bonded to the surface. A bond here is a distance within about 0.4 Å of the sum of two covalent radii.", "scale": "The calculation gives only differences, so each functional is made to match one measured line of each element, which no shift depends on: F 1s at 694.31 eV in HF gas (as given by Beach, 1985); N 1s at 405.52 eV in NH3 gas (as given by Jana and Herbert, 2023); Si 2p3/2 at 107.1 eV in SiH4 gas (our estimate from the 107.3 eV that Ozaki et al., 2016 give for Si 2p, which we take for the doublet's centre).", "known_errors": "Our lab check was on OH, water and small molecules on oxides, half of them on TiO₂. r²SCAN missed 14 measured shifts between two lines of one element in one sample by 0.30 eV on average, or 11% of their mean size (HSE06 by 0.31 eV and PBEsol by 0.29 eV), and by 1.1 at most, and had the right sign in 14 of the 14 of 0.2 eV or more. It missed 4 distances between lines of unlike elements by 0.34 eV on average, or 0.16% (HSE06 by 0.26 eV and PBEsol by 0.53 eV), and by 0.5 at most. That met our own marks. It had no case like this one, with such a species on this sort of substrate, so these values' errors may be larger. On the molecules by which we chose the PAW files, r²SCAN's shifts differed on average from those of all-electron PySCF, whose whole core relaxes, by 0.03 eV for F (3%; 8 molecules; 0.01 eV in the final-state part alone), 0.04 eV for N (1%; 8 molecules; 0.02 eV in the final-state part alone) and 0.18 eV for Si (7%; 6 molecules; 0.11 eV in the final-state part alone). In tests on a few insulators and semiconductors, a line moved by 0.03 eV on average and 0.16 at most with the holes twice as far apart, at the same coverage (21 holes, in PBEsol); by 0.03 eV on average and 0.10 at most with a thicker slab (9 holes, in PBEsol); by 0.01 eV on average and 0.08 at most with a finer k-mesh (15 holes, in PBEsol); by 0.03 eV on average and 0.13 at most with a cutoff of 600 eV and exact projectors (9 holes, in r²SCAN). Between our thin slabs of one compound, the distance of the substrate's own lines from each other varies by up to about 0.4 eV (0.7 in SrTiO₃). No shift of a surface species from a free molecule was checked against measurements, and such a one also has the error of the face's vacuum level. The lines are for this coverage, and include the field of the species in the other cells. In three PBEsol tests outside metals, a quarter of the coverage moved a line by 0.14 to 0.37 eV, or 14 to 27% of the species' change to the vacuum level. A line also depends on its structure: bonds 0.02 Å shorter moved one molecule's Hf 4f by 0.22 eV.", "substrate": {"about": "Its own lines are of a hole on one atom near the clean slab's middle, which is only 3 Å under its outermost atoms, moved by their initial-state shifts to the mean of that element's atoms there.", "binding_energy_eV": {"Si 2p3/2": {"r²SCAN": 106.81, "HSE06": 106.81, "PBEsol": 106.73}, "N 1s": {"r²SCAN": 402.64, "HSE06": 402.66, "PBEsol": 402.81}}, "standard_deviation_of_those_atoms'_levels_in_r²SCAN_eV": {"Si": 0.15, "N": 0.25}, "electronic_permittivity_in_the_slab's_middle_in_r²SCAN": 4.2, "change_of_the_vacuum_level_from_the_clean_face's_in_r²SCAN_eV": 0.33}, "lines": [{"line": "F 1s", "atom": "F1", "which_is": "F, bonded to Si of the surface", "atoms_like_it_with_itself": 3, "bond_lengths_ang": {"surface Si": [1.57]}, "height_over_the_clean_face's_outermost_heavy_atom_ang": 1.1, "binding_energy_eV": {"r²SCAN": 691.51, "HSE06": 691.43, "PBEsol": 691.5}, "shifts": [{"from": "free NF3's F bonded to N", "eV": {"r²SCAN": -3.29, "HSE06": -3.42, "PBEsol": -3.27}, "initial-state_part_in_r²SCAN_eV": -2.14, "final-state_part_in_r²SCAN_eV": -1.15}], "in_r²SCAN": {"bader_charge_without_and_with_the_hole_e": [-0.84, -0.02], "species'_gain_of_bader_electrons_with_the_hole": 0.19, "range_of_the_like_atoms'_initial-state_shifts_from_this_one_eV": [-0.11, 0.13], "correction_for_the_hole's_images_already_included_eV": 1.97}}, {"line": "N 1s", "atom": "N2", "which_is": "N, bonded to N of the surface", "atoms_like_it_with_itself": 1, "bond_lengths_ang": {"surface N": [1.1]}, "height_over_the_clean_face's_outermost_heavy_atom_ang": 1.0, "binding_energy_eV": {"r²SCAN": null, "HSE06": null, "PBEsol": null}}, {"line": "Si 2p3/2", "atom": "Si3", "which_is": "surface Si bonded to 3 N, and to F of the species", "atoms_like_it_with_itself": 3, "bond_lengths_ang": {"N": [1.7, 1.71, 1.73], "species F": [1.57]}, "height_over_the_clean_face's_outermost_heavy_atom_ang": -0.2, "binding_energy_eV": {"r²SCAN": 107.35, "HSE06": 107.37, "PBEsol": 107.23}, "shifts": [{"from": "the substrate's own line", "eV": {"r²SCAN": 0.54, "HSE06": 0.56, "PBEsol": 0.51}, "initial-state_part_in_r²SCAN_eV": 0.14, "final-state_part_in_r²SCAN_eV": 0.4}], "in_r²SCAN": {"bader_charge_without_and_with_the_hole_e": [3.13, 3.18], "range_of_the_like_atoms'_initial-state_shifts_from_this_one_eV": [-0.32, 0.03], "correction_for_the_hole's_images_already_included_eV": 1.83}}, {"line": "N 1s", "atom": "N4", "which_is": "surface N bonded to Si, and to N of the species", "atoms_like_it_with_itself": 1, "bond_lengths_ang": {"Si": [1.98], "species N": [1.1]}, "height_over_the_clean_face's_outermost_heavy_atom_ang": -0.1, "binding_energy_eV": {"r²SCAN": null, "HSE06": null, "PBEsol": null}}, {"line": "Si 2p3/2", "atom": "Si5", "which_is": "surface Si bonded to 4 N", "atoms_like_it_with_itself": 1, "bond_lengths_ang": {"N": [1.69, 1.74, 1.88, 1.9]}, "height_over_the_clean_face's_outermost_heavy_atom_ang": -0.6, "binding_energy_eV": {"r²SCAN": 107.54, "HSE06": 107.71, "PBEsol": 107.41}, "shifts": [{"from": "the substrate's own line", "eV": {"r²SCAN": 0.73, "HSE06": 0.9, "PBEsol": 0.69}, "initial-state_part_in_r²SCAN_eV": 0.96, "final-state_part_in_r²SCAN_eV": -0.23}], "in_r²SCAN": {"bader_charge_without_and_with_the_hole_e": [2.95, 2.61], "correction_for_the_hole's_images_already_included_eV": 1.78}}, {"line": "N 1s", "atom": "N6", "which_is": "surface N bonded to 3 Si", "atoms_like_it_with_itself": 2, "bond_lengths_ang": {"Si": [1.7, 1.74, 1.9]}, "height_over_the_clean_face's_outermost_heavy_atom_ang": -0.4, "binding_energy_eV": {"r²SCAN": 402.47, "HSE06": 402.52, "PBEsol": 402.66}, "shifts": [{"from": "the substrate's own line", "eV": {"r²SCAN": -0.17, "HSE06": -0.13, "PBEsol": -0.15}, "initial-state_part_in_r²SCAN_eV": -0.13, "final-state_part_in_r²SCAN_eV": -0.04}], "in_r²SCAN": {"bader_charge_without_and_with_the_hole_e": [-2.24, -1.68], "range_of_the_like_atoms'_initial-state_shifts_from_this_one_eV": [0.0, 0.1], "correction_for_the_hole's_images_already_included_eV": 1.8}}], "agreement_of_the_functionals": {"shifts_whose_sign_they_agree_on": 4, "shifts_whose_sign_they_disagree_on": 0, "their_mean_span": "0.11 eV, or 10% of the shifts' mean size"}, "clean_face's_top_atoms'_binding_energies_in_r²SCAN_eV": ["N bonded to 3 Si, 0.0 Å deep: 404.16", "Si bonded to 3 N, 0.5 Å deep: 107.24", "N bonded to 2 Si, 0.2 Å deep: 401.74", "Si bonded to 4 N, 1.6 Å deep: 106.64", "N bonded to 3 Si, 1.7 Å deep: 402.12", "N bonded to 3 Si, 1.7 Å deep: 402.98"], "structure": {"about": "In Å, with z along the outward normal. The atoms with lines are numbered, and the rest of the species and the slab's nearest atoms follow.", "cell_ang": [[13.158, 0.0, 0.0], [-6.579, 11.395, 0.0], [0.0, 0.0, 19.0]], "atoms": ["F1 0.00 0.00 0.00", "N2 0.18 -2.88 -0.06", "Si3 -2.82 -2.90 -1.30", "N4 0.34 -2.93 -1.15", "Si5 -3.33 -0.47 -1.65", "N6 -4.31 -2.10 -1.52", "F -2.66 -3.83 -0.04", "F 2.55 -3.71 -0.01", "Si -0.90 -0.15 -1.28", "Si 3.51 -3.58 -1.27", "N -4.22 0.16 -2.95", "N -2.00 -1.42 -1.06", "N -2.35 -3.71 -2.75", "Si -5.46 -2.52 -2.75", "N -2.16 1.00 -1.54", "Si 0.82 -3.65 -2.92", "N 4.47 -5.08 -1.13", "Si -3.18 0.14 -4.28", "N 0.05 -5.12 -2.73", "N 4.43 -2.26 -1.33", "N -6.56 -1.24 -2.80", "N 0.09 -0.26 -2.71", "N 2.49 -3.69 -2.75", "N 2.07 1.23 -1.34", "N -2.08 -6.19 -1.35", "N -4.55 -2.69 -4.25", "N -2.14 -1.26 -4.15", "Si -2.83 -2.88 -4.22", "Si -5.91 0.34 -2.77", "Si -1.69 -5.32 -2.72", "N 0.29 -2.66 -4.20", "N -6.44 -4.01 -2.74"]}, "run_times": ["the ground state of a slab in VASP, in PBEsol and then r²SCAN and then HSE06, with its answer to a field (127 atoms): 834 s on 16 vCPUs (Intel Xeon).", "a core hole of a slab in VASP, in PBEsol and then r²SCAN and then HSE06, 6 runs (127 atoms): 528 to 1,034 s each on 16 vCPUs (AMD EPYC, Intel Xeon)."]}